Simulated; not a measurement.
{"formula": "C13H18N2O", "space_group": "P2_1", "property": "Bader charges", "method": {"name": "r²SCAN+rVV10, with Bader's analysis of the density", "program": "our DFT code", "known_error": "In our tests on over 100 crystals, our DFT code's and VASP's mean charges of an element differed by 0.01 e in the median, and by about 0.3 e at most, in perchlorates, where our DFT code's match a calculation with all the electrons."}, "notes": ["Sites are numbered by element in the order of the structure's list, and are given only where an element's atoms differ by 0.05 e or more.", "A Bader charge is not an oxidation state: in a salt it's usually smaller, and in an alloy it also counts how the atoms share the space.", "Our own script averages the atoms' charges, and gives any maximum of the density on a bond between two like atoms of a non-metal or metalloid to those atoms.", "The remaining notes are on the crystal's structure and ground state.", "In a crystal of molecules, the gap in r²SCAN+rVV10 was typically 35 to 45% narrower than by G₀W₀ in our tests."], "structure": {"cell": {"a": 5.859, "b": 6.782, "c": 13.863, "beta": 95.72}, "sites": [["C", "2a", 0.0135, -0.0046, 0.141], ["C", "2a", 0.0467, 0.5, 0.7526], ["C", "2a", 0.068, 0.8617, 0.4121], ["C", "2a", 0.1034, 0.3237, 0.3075], ["C", "2a", 0.1262, 0.8922, 0.3177], ["C", "2a", 0.178, 0.8859, 0.9155], ["C", "2a", 0.2008, 0.5202, 0.9284], ["C", "2a", 0.216, 0.7653, 0.4809], ["C", "2a", 0.2926, 0.9494, 0.8264], ["C", "2a", 0.3048, 0.7902, 0.7491], ["C", "2a", 0.338, 0.8244, 0.2941], ["C", "2a", 0.4277, 0.6985, 0.4566], ["C", "2a", 0.4878, 0.7289, 0.3635], ["H", "2a", -0.007, 0.8717, 0.8987], ["H", "2a", 0.0957, 0.4155, 0.5687], ["H", "2a", 0.0788, 0.8496, 0.1248], ["H", "2a", 0.0516, 0.4511, 0.3485], ["H", "2a", 0.1464, 0.1041, 0.1301], ["H", "2a", 0.166, 0.7402, 0.5532], ["H", "2a", 0.1783, 0.3813, 0.2433], ["H", "2a", 0.2004, 0.0791, 0.7959], ["H", "2a", 0.2088, 0.4191, 0.7521], ["H", "2a", 0.2062, 1.0007, 0.9705], ["H", "2a", 0.2394, 0.2474, 0.3523], ["H", "2a", 0.3791, 0.8581, 0.6875], ["H", "2a", 0.3887, 0.8445, 0.2216], ["H", "2a", 0.3472, 0.1782, 0.6555], ["H", "2a", 0.4253, 0.675, 0.7761], ["H", "2a", 0.4241, 0.7142, 0.9963], ["H", "2a", 0.4682, 0.9985, 0.8489], ["H", "2a", 0.4558, 0.1221, 0.4903], ["O", "2a", 0.3125, 0.3718, 0.9565], ["N", "2a", 0.0909, 0.6938, 0.7133], ["N", "2a", 0.2683, 0.702, 0.9571]], "relaxed_in": "r²SCAN+rVV10", "starting_structure": "a measured one from the Crystallography Open Database"}, "values": {"mean_charges_e": {"C": 0.21, "H": 0.06, "O": -1.27, "N": -1.22}, "charges_of_unlike_sites_e": {"C1": -0.03, "C2": 0.41, "C3": -0.06, "C4": 0.35, "C5": -0.03, "C6": 0.38, "C7": 1.51, "C8": -0.06, "C9": 0.01, "C10": 0.38, "C11": -0.06, "C12": -0.05, "C13": -0.05, "H1": 0.03, "H2": 0.06, "H3": 0.05, "H4": 0.03, "H5": 0.02, "H6": 0.09, "H7": -0.02, "H8": 0.0, "H9": 0.02, "H10": 0.05, "H11": 0.03, "H12": 0.01, "H13": 0.04, "H14": 0.04, "H15": 0.01, "H16": 0.48, "H17": 0.01, "H18": 0.06, "N1": -1.14, "N2": -1.31}, "mean_basin_volumes_Å3": {"C": 9.1, "H": 6.2, "O": 19.0, "N": 12.1}}, "ground_state": {"method": "r²SCAN+rVV10", "program": "our DFT code", "energy_above_hull_meV_per_atom": 138, "magnetic_order": "none"}, "notes_on_the_results": {"notes": ["The remaining notes are on the crystal's structure and ground state.", "Its volume ends 5% smaller than in the measured structure from which it began. The calculation leaves out thermal and zero-point expansion."]}, "run_times": {"this_property": ["Our DFT code, r²SCAN+rVV10 single point with Bader charges (68 atoms, 72 k-points): 44 s on 16 vCPUs (Intel Xeon)."]}}